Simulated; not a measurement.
{"formula": "CdBeS2", "space_group": "Pna2_1", "property": "lattice thermal conductivity", "of": {"temperature_K": 300}, "method": {"name": "the phonons' Boltzmann equation with three-phonon, four-phonon and isotope scattering, and wave-like tunnelling between branches, on forces from r²SCAN", "program": "The DFT code, phono3py 4.13 and FourPhonon 1.3, with our own scripts for the force constants", "known_error": "In our test of r²SCAN near 300 K on 44 crystals that are bonded in three dimensions, it lay typically 13% above single crystals' measured values and 50% above polycrystals', and one in ten was off by a factor of 2."}, "notes": ["Cd and Be are ordered here on sites with like surroundings, over which a real sample may mix them at random. The conductivity is the ordered model's. Scattering by disorder is left out, so the disordered alloy's may be several times lower, above all where it mixes unlike masses.", "The conductivity is a mean over directions, for the perfect lattice as it is at 0 K, whether or not that survives to this temperature.", "The force constants were fitted to the forces in 86 randomly displaced supercells, with Born charges found by perturbation theory with r²SCAN.", "The strongest bonds set the cubic forces' share, which says little of a loosely held atom.", "The carriers' medians are weighted by the heat that each mode carries, and that of the free path needn't be the product of the other two. These medians follow whichever modes still carry the heat, so more scattering can raise them.", "Branches are counted from the lowest at each wavevector.", "The phonons' mesh has 441 wavevectors, and a listed mode's share of the heat is that of all its equivalent wavevectors together. The modes nearest Γ also stand for the longer waves that the mesh misses, so their shares, and those of the lowest frequencies, depend on the mesh.", "Tunnelling between branches is in the conductivity, and is left out of the shares of the heat and of the medians.", "An element's sites are numbered in the order in which the structure lists them.", "Wavevectors q are in the reciprocal axes of the conventional cell.", "The remaining notes are on the crystal's structure and ground state.", "The gap in r²SCAN is typically 20 to 30% too narrow, by our tests."], "values": {"conductivity_W_per_m_K": 7.7, "conductivity_by_axis_W_per_m_K": {"a": 7.0, "b": 8.4, "c": 7.7}, "isotopically_pure_conductivity_W_per_m_K": 7.9, "conductivity_in_100_nm_grains_W_per_m_K": 2.9, "conductivity_by_axis_within_one_100_nm_grain_W_per_m_K": {"a": 2.7, "b": 3.1, "c": 3.0}, "frequency_below_which_heat_is_carried_in_100_nm_grains_cm-1": {"50%": 51, "90%": 215}, "percent_of_heat_by_the_lowest_three_branches_in_100_nm_grains": 66, "lattice_thermal_diffusivity_mm2_per_s": 4.2, "isochoric_heat_capacity_MJ_per_m3_K": 1.82, "heat_carriers": {"median_free_path_nm": 240, "median_speed_km_per_s": 2.6, "median_lifetime_ps": 68, "percent_of_heat_capacity_that_carries_half_the_heat": 0.28}, "frequency_below_which_heat_is_carried_cm-1": {"50%": 38, "90%": 72}, "percent_of_heat_by_frequency_cm-1": {"0 to 25": 19, "25 to 50": 54, "50 to 75": 18, "75 to 100": 3, "100 to 125": 0, "125 to 150": 0, "150 to 175": 0, "175 to 200": 1, "200 to 225": 2, "over 225": 3}, "percent_of_heat_by_branch": {"1": 32, "2": 27, "3": 27, "4": 1, "5": 2, "6": 1, "7 to 48": 10}, "modes_that_carry_the_most_heat": [{"branch": 3, "at": "q = (0, 1/7, 0)", "equivalent_wavevectors": 2, "frequency_cm-1": 34, "speed_km_per_s": 5.3, "lifetime_ps": 140, "percent_of_heat": 5.3}, {"branch": 3, "at": "q = (0, 1/7, 1/9)", "equivalent_wavevectors": 4, "frequency_cm-1": 46, "speed_km_per_s": 4.9, "lifetime_ps": 82, "percent_of_heat": 4.7}, {"branch": 3, "at": "q = (1/7, 0, 1/9)", "equivalent_wavevectors": 4, "frequency_cm-1": 47, "speed_km_per_s": 4.3, "lifetime_ps": 76, "percent_of_heat": 3.8}, {"branch": 3, "at": "q = (1/7, 1/7, 0)", "equivalent_wavevectors": 4, "frequency_cm-1": 50, "speed_km_per_s": 4.3, "lifetime_ps": 62, "percent_of_heat": 3.1}, {"branch": 3, "at": "q = (1/7, 1/7, 1/9)", "equivalent_wavevectors": 8, "frequency_cm-1": 57, "speed_km_per_s": 3.9, "lifetime_ps": 45, "percent_of_heat": 3.1}, {"branch": 1, "at": "q = (0, 1/7, 0)", "equivalent_wavevectors": 2, "frequency_cm-1": 18, "speed_km_per_s": 2.8, "lifetime_ps": 270, "percent_of_heat": 3.0}, {"branch": 3, "at": "q = (1/7, 0, 0)", "equivalent_wavevectors": 2, "frequency_cm-1": 38, "speed_km_per_s": 4.7, "lifetime_ps": 78, "percent_of_heat": 3.0}, {"branch": 1, "at": "q = (1/7, 0, 0)", "equivalent_wavevectors": 2, "frequency_cm-1": 19, "speed_km_per_s": 2.6, "lifetime_ps": 250, "percent_of_heat": 2.9}], "heat_capacity_weighted_anharmonic_linewidth_percent_of_frequency": 1.2, "cubic_forces_at_classical_thermal_displacements_percent_of_harmonic": 19, "four_phonon_percent_of_heat_carrying_phonons_scattering": 8, "tunnelling_percent_of_conductivity": 2}, "structure": {"cell": {"a": 6.443, "b": 7.657, "c": 6.196}, "sites": [["Cd", "4a", 0.0892, 0.1223, 0], ["Be", "4a", 0.0707, 0.6257, 0.0008], ["S", "4a", 0.0502, 0.596, 0.6592], ["S", "4a", 0.1111, 0.1543, 0.5927]], "relaxed_in": "r²SCAN", "starting_structure": "a calculated one from the Alexandria database"}, "ground_state": {"method": "r²SCAN", "program": "dft", "energy_above_hull_meV_per_atom": 31, "magnetic_order": "none"}, "notes_on_the_results": {"notes": ["The conductivity would be 9% higher without four-phonon scattering, and unchanged in the relaxation-time approximation.", "Our own correction for the longest sound waves, which phono3py's mesh samples poorly, gives 21% of the conductivity.", "The grains' walls are taken to scatter every phonon. The conductivity in grains includes 0.15 W/(m K) of tunnelling, which was calculated again with the walls' scattering added to the modes' widths. The values by axis within one grain include tunnelling.", "By the fitted force constants, the lowest optical mode at Γ is 60 cm⁻¹, moving the atoms mostly along a, with 86% of its kinetic energy on Cd and 14% on S (12% on S1); and the lowest mode of the waves that double the cell, at q = (1/2, 0, 0), is 51 cm⁻¹, moving the atoms mostly along b, with 78% of its kinetic energy on Cd and 21% on S (11% on S2). A mode can be low because its atoms are heavy, so these shares needn't show which atom is held most loosely.", "A separate calculation of its harmonic spectrum, by frozen waves, found no imaginary mode at its own wavevectors."]}, "run_times": {"this_property": ["Drawing of randomly displaced supercells: 2 s on 4 vCPUs (Intel Xeon).", "r²SCAN single point, 90 runs: from 8 s (48 atoms, 2×2×2 k-mesh) to 38 s (80 atoms, 12 k-points) on 16 vCPUs, summing to 24 min.", "r²SCAN DFPT permittivity and Born charges with their ground state (16 atoms, 36 k-points, further k-points of its own for the field's response): 21 s on 16 vCPUs (AMD EPYC).", "phono3py and FourPhonon, phonon Boltzmann transport with three-phonon scattering and randomly sampled four-phonon processes, after a fit of force constants to given forces (16 atoms, 441 three-phonon q-points): 3.2 min on 16 vCPUs (AMD EPYC).", "Together these used 7.4 vCPU-hours."]}}